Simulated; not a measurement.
{"formula": "Sr5LaSe6", "space_group": "C2/m", "property": "plasma frequency and Fermi velocity", "method": {"name": "r²SCAN+rVV10", "program": "The DFT code and BoltzTraP2 26.3.1", "known_error": "In our tests on 28 metals, its plasma frequencies missed the measured ones by 13% in the median and were mostly too high, most of all in the magnets Fe and FeSn, at 1.7 and 2.6 times the measured."}, "notes": ["BoltzTraP2 interpolated the bands from 476 irreducible k-points. The sums over the Fermi surface are at 300 K, without spin–orbit coupling. The plasma frequency is Drude's, unscreened. All electrons are taken to have one mean free path λ, which isn't calculated. Correlations that make electrons heavier are left out."], "values": {"plasma_frequency_eV": 2.53, "rms_fermi_velocity_1e5_m_per_s": 5.62, "resistivity_times_mean_free_path_1e-16_ohm_m2": 43.8, "lowest_plasma_frequency_eV": 2.43, "highest_plasma_frequency_eV": 2.68, "resistivity_times_mean_free_path_along_best_axis_1e-16_ohm_m2": 39.4, "resistivity_times_mean_free_path_along_worst_axis_1e-16_ohm_m2": 47.5}, "structure": {"cell": {"a": 7.595, "b": 13.148, "c": 7.592, "beta": 109.48}, "sites": [["Sr", "2a", 0, 0, 0], ["Sr", "4g", 0, 0.332, 0], ["Sr", "4h", 0, 0.1664, 0.5], ["La", "2d", 0, 0.5, 0.5], ["Se", "4i", 0.2543, 0, 0.7476], ["Se", "8j", 0.2466, 0.3357, 0.747]], "relaxed_in": "r²SCAN+rVV10", "starting_structure": "a calculated one from the Alexandria database"}, "ground_state": {"method": "r²SCAN+rVV10", "program": "dft", "energy_above_hull_meV_per_atom": 30, "magnetic_order": "none"}, "notes_on_the_results": {"notes": ["The plasma frequency is 2.68 eV at 15° from [101], 2.49 along b and 2.43 at 15° from [10−1], with a root mean square of 2.53. On their own k-mesh, these sums have 0.23 states per eV and atom at the Fermi level.", "The resistivity times λ is 39.4 × 10⁻¹⁶ Ω m² at 18° from the normal to the bc plane, 45.1 along b and 47.5 at 18° from c, with a harmonic mean of 43.8.", "The remaining notes are on the crystal's structure and ground state.", "The ground state's Fermi level lies about 0.6 eV above a gap of about 2.3 eV, with 1 electron between them for every 12 atoms."]}, "run_times": {"this_property": ["r²SCAN+rVV10 single point with band energies, 5 runs (12 atoms, 135 k-points): from 16 s (bands at 68 k-points) to 45 s (bands at 320 k-points) on 16 vCPUs (AMD EPYC), summing to 2.6 min.", "BoltzTraP2, band interpolation and Boltzmann transport, 3 runs (12 atoms, 3 bands): from 3 s (476 irreducible k-points) to 4 s (165 irreducible k-points) on 4 vCPUs (AMD EPYC), summing to 11 s.", "Together these used 43 vCPU-minutes."]}}